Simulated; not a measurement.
{"formula": "Tl3(SeO4)2", "space_group": "R-3m", "property": "plasma frequency and Fermi velocity", "method": {"name": "r²SCAN+rVV10", "program": "The DFT code and BoltzTraP2 26.3.1", "known_error": "In our tests on 28 metals, its plasma frequencies missed the measured ones by 13% in the median and were mostly too high, most of all in the magnets Fe and FeSn, at 1.7 and 2.6 times the measured."}, "notes": ["BoltzTraP2 interpolated the bands from 299 irreducible k-points. The sums over the Fermi surface are at 300 K, without spin–orbit coupling. The plasma frequency is Drude's, unscreened. All electrons are taken to have one mean free path λ, which isn't calculated. Correlations that make electrons heavier are left out."], "values": {"plasma_frequency_eV": 1.53, "rms_fermi_velocity_1e5_m_per_s": 2.79, "resistivity_times_mean_free_path_1e-16_ohm_m2": 59.4, "lowest_plasma_frequency_eV": 0.25, "highest_plasma_frequency_eV": 1.86, "resistivity_times_mean_free_path_along_best_axis_1e-16_ohm_m2": 40.0, "resistivity_times_mean_free_path_along_worst_axis_1e-16_ohm_m2": null}, "structure": {"cell": {"a": 5.726, "c": 21.71}, "sites": [["Tl", "3a", 0, 0, 0], ["Tl", "6c", 0, 0, 0.1993], ["Se", "6c", 0, 0, 0.393], ["O", "6c", 0, 0, 0.3179], ["O", "18h", 0.1573, 0.8427, 0.5807]], "relaxed_in": "r²SCAN+rVV10", "starting_structure": "a calculated one from the Alexandria database"}, "ground_state": {"method": "r²SCAN+rVV10", "program": "dft", "energy_above_hull_meV_per_atom": 12, "magnetic_order": "none"}, "notes_on_the_results": {"notes": ["The plasma frequency is 1.86 eV in the ab plane and 0.25 along c, with a root mean square of 1.53. On their own k-mesh, these sums have 0.18 states per eV and atom at the Fermi level.", "The resistivity times λ is 40.0 × 10⁻¹⁶ Ω m² in the ab plane and 2100 along c, with a harmonic mean of 59.4. A product of over 999 isn't given as a value, since it is only rough, and the k-mesh's noise can make it far too low."]}, "run_times": {"this_property": ["r²SCAN+rVV10 single point with band energies, 5 runs (13 atoms, 245 k-points): from 8 s (bands at 49 k-points) to 22 s (bands at 320 k-points) on 16 vCPUs (Intel Xeon), summing to 81 s.", "BoltzTraP2, band interpolation and Boltzmann transport, 3 runs (13 atoms, 1 band): from 2 s (133 irreducible k-points) to 3 s (49 irreducible k-points) on 4 vCPUs (AMD EPYC), summing to 7 s.", "Together these used 22 vCPU-minutes."]}}